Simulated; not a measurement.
{"formula": "Pu2Cl3F2", "space_group": "C2/m", "property": "magnetic ground state among collinear orders", "method": {"name": "r²SCAN", "program": "dft", "known_error": "On compounds of Ce, Yb and the actinides in our tests, it told rightly whether a magnet has a net moment or is an antiferromagnet in 29 of 41, and gave moments to 30 of 43 that have no magnetic order."}, "notes": ["The moments are spins alone, and a site's is that within a sphere whose radius is about 0.4 of its atom's shortest bond.", "The values with spin–orbit coupling rest on a further run, with no atom moved and the spins started along c. All the others leave it out. A small change in an actinide's spin doesn't show that the coupling matters little.", "A partly filled 5f shell has several states in r²SCAN, and a calculation can end in one that is up to 0.1 eV per atom above the lowest, with another gap and another ranking of the magnetic orders.", "The moments on plutonium are the spins alone, without the orbital moment, which opposes the spin and is usually as large or larger. The real moments on plutonium, and their order, may be quite different, or they may vanish. With five 5f electrons plutonium's real moment is about 1 μB at most, and with six it is zero, so a larger spin here doesn't mean a larger real moment.", "r²SCAN puts the filled 5f levels of plutonium too high and the empty ones too low, so the real gap may be much wider than r²SCAN's, as it was by 1.5 to 2 eV in our tests of three dioxides."], "caution": "Some of these results are doubtful; see the notes after them.", "values": {"magnetic_order": "ferromagnetic", "kind_of_order_is_decided_in_this_method": false, "net_moment_μB_per_formula_unit": 11.0, "magnetisation_T": 0.78, "site_moments_μB": {"Pu": 4.79}, "with_spin_orbit": {"sizes_of_spin_moments_μB": {"Pu": 4.63}, "net_spin_moment_μB_per_formula_unit": 10.72}, "without_it_on_the_same_k_points": {"sizes_of_spin_moments_μB": {"Pu": 4.79}, "net_spin_moment_μB_per_formula_unit": 11.0}}, "structure": {"cell": {"a": 12.534, "b": 3.991, "c": 6.655, "beta": 99.88}, "sites": [["Pu", "4i", 0.3263, 0, 0.7921], ["Cl", "2a", 0, 0, 0], ["Cl", "4i", 0.1332, 0, 0.5006], ["F", "4i", 0.2622, 0, 0.1243]], "relaxed_in": "r²SCAN", "starting_structure": "a calculated one from the Alexandria database"}, "ground_state": {"method": "r²SCAN", "program": "dft", "energy_above_hull_meV_per_atom": 40}, "notes_on_the_results": {"notes": ["By their coarse meshes of k-points, the list's energies can be several meV off.", "The magnetic order is undecided, since an order that lay near or below parallel spins in rougher runs has no final run on this structure. The values are for the lowest that has one. The pairs that Cl bridges at over 140° are Pu–Cl–Pu at 6.20 Å (180°).", "This is the lowest state found from 12 collinear starts. The list's distances and energies, per Pu, are from rougher runs with fewer k-points, on the structure to which parallel spins first relaxed. With the two compared states relaxed and with the full k-points, the best other state lies 3.0 meV per Pu higher. The list leaves out further states, from +1.1 up.", "Parallel spins gain 19.8 meV per Pu by a distortion that changes the crystal's symmetry, to which an opposed order led. Much of that gain may come from another filling of the f orbitals, and not from the atoms' moves.", "A distortion to a lower symmetry strains the crystal by up to 1.1% and shifts atoms by up to 0.08 Å, which is averaged out in the structure that is given. Before that averaging, Pu has 3 F (1 at 2.37, 1 at 2.42 and 1 at 2.48 Å).", "Another order, which lay 9.5 meV per Pu below parallel spins in the rougher runs, has no final run on this state's structure. So their lead may be smaller."]}}